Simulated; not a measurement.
{"material": "amorphous Y₀.₇Ta₀.₃O₁.₃₁N₀.₃₃ on monolayer MoS₂", "family": "amorphous insulators on monolayer channels", "design": {"channel": "MoS2", "host": "Y", "guest": "Ta", "share": 0.3, "nitrogen": 0.2}, "what": "one periodic stack of amorphous Y₀.₇Ta₀.₃O₁.₃₁N₀.₃₃ and monolayer MoS₂, with two interfaces", "formula": "Mo12Ta12Y28H8N14O55S24", "method": "A stack is periodic, with one perfect trigonal prismatic sheet of 12 formula units between the two faces of a film of the insulator. The film was melted and quenched alone by the learned potential PET-MAD, with every mass set to 25 u, and four hydrogens on each face, which extra anions balance (two H₂O in an oxide). Restraints kept it within 21 Å, the anions apart, and each hydrogen on an anion near its face. That potential, with D3's dispersion, laid the sheet on the film and set the stack's height. Then r²SCAN+rVV10 relaxed its atoms for up to about eight steps at Γ, and r²SCAN at one other k-point lined up the sheet and the film's middle by the potentials at their atoms. The insulator's edges are medians over 6 cells of the glass alone, which PET-MAD quenched and r²SCAN relaxed. They are from PBE0 with 1/ε∞ of exact exchange, in one snapshot of PET-MAD's zero-point and 300 K vibrations. The sheet is cut from the 2H crystal, as r²SCAN+rVV10 relaxes that. Its edges are the free sheet's in HSE06, each moved as spin–orbit coupling moves r²SCAN's. The code is our DFT code, but for the crystal, the spin–orbit shifts and the glass's ε∞, which are VASP's.", "check_against_measurements": {"summary": "This method failed its check, against 20 barriers for holes by photoemission on MoS₂ and WS₂ of one or more layers. A change of insulator was 1.31 eV off (root mean square), where 0.5 was allowed and predicting no change gives 1.28. The values were 1.0 eV off, and the worst, one each of TiO₂ and ZnO, 2.5 eV. Three changes of channel on silica were 0.95 eV off, against 0.57. Six conduction edges by internal photoemission were from 0.4 eV too low to 1.4 eV too high. These figures are from before hydrogen was tethered to the anions in the melt. The channel's gap, which the barrier for electrons subtracts, is unchecked, as are the density, the permittivity and the bonds.", "properties": {}}, "caveats": ["The barriers rest on the dipoles of the film's faces, which the potential and the assumed amount of hydrogen set, and the standard errors leave that out. The potential feels no long-range field, and nothing keeps a film unpolarised. So a stack's barriers are for the film's middle, between faces whose own can differ by 2 eV. An insulator that is grown on a sheet may meet it quite differently, and its screening of the sheet's gap isn't included.", "A stack has a gap if r²SCAN gives it over 0.3 eV at its one k-point. The others are averaged in, and the mean is unsound if they are the majority.", "By our own rule, a cell is partly crystallised if its cations' strongest Bragg peak is over half a perfect crystal's. Glassy ones have 0.15 to 0.4 of it, and some lie between.", "The hybrid's gaps of these glasses can miss those of real films by about 2 eV either way. Silica's is 9.9 eV against a measured 8.9 (Afanas'ev and Stesmans, 2000).", "The quick quench leaves defects in some films, such as molecules of water, or silicon with under four anions."], "this_stack": {"electron_barrier_ev": 2.64, "hole_barrier_ev": 0.186, "r2scan_gap_at_one_k_point_ev": 1.382}, "mean_of_all_stacks": {"electron_barrier_ev": 3.009, "hole_barrier_ev": -0.177, "percent_with_a_gap": 86.667}, "partly_crystallised": false, "strongest_bragg_peak_of_the_cations": 0.388, "closest_pair_across_without_hydrogen": {"atoms": "S–N", "angstrom": 3.02}, "hydrogens_on_no_anion": 0, "oxygens_with_two_or_more_hydrogens": 1, "quench_ps": 14.1, "structure_from_learned_potential": {"lattice_angstrom": [[11.0, 0.0, 0.0], [-5.5, 9.526, 0.0], [0.0, 0.0, 25.12]], "sites_fractional": [["Mo", 0.1518, 0.644, 0.0566], ["S", 0.8175, 0.3115, 0.9955], ["S", 0.8215, 0.3122, 0.1195], ["Mo", 0.3196, 0.9774, 0.0583], ["S", 0.9845, 0.6441, 0.9957], ["S", 0.987, 0.644, 0.1196], ["Mo", 0.1531, 0.144, 0.0572], ["S", 0.8187, 0.809, 0.9965], ["S", 0.8202, 0.8116, 0.12], ["Mo", 0.319, 0.4766, 0.0572], ["S", 0.9859, 0.1432, 0.9948], ["S", 0.9865, 0.1467, 0.118], ["Mo", 0.4858, 0.8101, 0.0578], ["S", 0.1533, 0.4779, 0.9945], ["S", 0.15, 0.476, 0.1166], ["Mo", 0.4863, 0.3109, 0.0585], ["S", 0.1528, 0.9764, 0.996], ["S", 0.1526, 0.9779, 0.1199], ["Mo", 0.6528, 0.6432, 0.0588], ["S", 0.321, 0.3107, 0.9958], ["S", 0.3183, 0.3107, 0.1196], ["Mo", 0.819, 0.977, 0.0573], ["S", 0.4877, 0.643, 0.9968], ["S", 0.4846, 0.6435, 0.1198], ["Mo", 0.6531, 0.1448, 0.0583], ["S", 0.32, 0.8119, 0.9957], ["S", 0.3178, 0.8087, 0.1194], ["Mo", 0.8194, 0.4777, 0.0581], ["S", 0.4865, 0.1449, 0.9966], ["S", 0.4863, 0.1442, 0.1204], ["Mo", 0.9862, 0.8102, 0.0581], ["S", 0.6524, 0.4774, 0.9966], ["S", 0.6526, 0.4769, 0.1209], ["Mo", 0.9846, 0.3108, 0.056], ["S", 0.6525, 0.978, 0.9959], ["S", 0.6528, 0.9771, 0.1195], ["O", 0.7396, 0.4068, 0.2593], ["Y", 0.0976, 0.8028, 0.4193], ["Y", 0.9714, 0.3613, 0.3861], ["Y", 0.9051, 0.4708, 0.6202], ["Y", 0.6923, 0.0109, 0.7597], ["Y", 0.7411, 0.6881, 0.392], ["O", 0.3482, 0.9141, 0.2384], ["N", 0.6885, 0.265, 0.6516], ["O", 0.9263, 0.3915, 0.5356], ["Y", 0.9918, 0.0565, 0.4123], ["O", 0.0605, 0.2413, 0.3478], ["O", 0.4793, 0.9027, 0.5678], ["O", 0.8233, 0.2548, 0.7578], ["Ta", 0.036, 0.9719, 0.7289], ["Y", 0.2194, 0.4269, 0.6156], ["O", 0.1998, 0.394, 0.8051], ["O", 0.438, 0.3471, 0.6661], ["O", 0.3083, 0.7567, 0.67], ["O", 0.1057, 0.9826, 0.3537], ["Y", 0.5468, 0.4231, 0.2887], ["Y", 0.3731, 0.3705, 0.7448], ["O", 0.2833, 0.2809, 0.4257], ["Ta", 0.0832, 0.5753, 0.5091], ["O", 0.2377, 0.7649, 0.4883], ["N", 0.2406, 0.5458, 0.2357], ["O", 0.678, 0.7048, 0.6868], ["N", 0.991, 0.4698, 0.304], ["Y", 0.7994, 0.9141, 0.6384], ["O", 0.0288, 0.1229, 0.4975], ["O", 0.8074, 0.9042, 0.36], ["Ta", 0.0597, 0.7105, 0.7477], ["Ta", 0.1694, 0.3778, 0.2933], ["O", 0.0258, 0.9545, 0.6548], ["O", 0.5236, 0.8536, 0.4553], ["O", 0.7347, 0.637, 0.2988], ["O", 0.9523, 0.6141, 0.4748], ["O", 0.8434, 0.138, 0.4307], ["Ta", 0.3877, 0.9325, 0.7134], ["Y", 0.2418, 0.1645, 0.5104], ["O", 0.3166, 0.3425, 0.2827], ["N", 0.5354, 0.1093, 0.7483], ["O", 0.4861, 0.179, 0.3041], ["Y", 0.5172, 0.7328, 0.5365], ["O", 0.7042, 0.8552, 0.8129], ["O", 0.4751, 0.3194, 0.4988], ["O", 0.4635, 0.7389, 0.8816], ["N", 0.5467, 0.3791, 0.3761], ["O", 0.4253, 0.031, 0.6456], ["O", 0.1395, 0.6244, 0.7896], ["O", 0.0164, 0.3675, 0.6503], ["Ta", 0.5156, 0.0343, 0.2698], ["Y", 0.4587, 0.6907, 0.6915], ["Ta", 0.466, 0.4461, 0.4428], ["O", 0.7836, 0.08, 0.5939], ["O", 0.2085, 0.5897, 0.5666], ["Y", 0.2528, 0.8155, 0.5936], ["O", 0.2753, 0.0179, 0.562], ["O", 0.9192, 0.8422, 0.4494], ["O", 0.6707, 0.5664, 0.4686], ["N", 0.7531, 0.1962, 0.331], ["O", 0.4466, 0.8284, 0.7617], ["Y", 0.4278, 0.9883, 0.4872], ["N", 0.6264, 0.4223, 0.7651], ["Y", 0.9428, 0.8778, 0.2939], ["Y", 0.2785, 0.1302, 0.6396], ["O", 0.1959, 0.1507, 0.735], ["Y", 0.3418, 0.6392, 0.8167], ["N", 0.9536, 0.796, 0.7733], ["Y", 0.8649, 0.7237, 0.5259], ["Y", 0.3368, 0.6559, 0.4151], ["O", 0.6143, 0.9463, 0.6744], ["O", 0.8799, 0.0019, 0.7291], ["Y", 0.6053, 0.5423, 0.6216], ["Y", 0.2261, 0.7191, 0.2882], ["O", 0.242, 0.5247, 0.3427], ["Ta", 0.6428, 0.2655, 0.3739], ["O", 0.944, 0.0229, 0.232], ["Y", 0.0494, 0.4141, 0.733], ["O", 0.746, 0.5056, 0.5734], ["O", 0.5082, 0.6032, 0.3925], ["O", 0.0294, 0.6798, 0.5741], ["N", 0.5254, 0.1056, 0.4106], ["O", 0.631, 0.1652, 0.5384], ["Y", 0.6561, 0.9785, 0.3845], ["Ta", 0.6169, 0.0884, 0.6093], ["O", 0.2157, 0.2406, 0.5885], ["N", 0.2012, 0.9025, 0.7201], ["Ta", 0.8249, 0.2792, 0.2629], ["O", 0.2677, 0.4755, 0.703], ["Y", 0.8748, 0.1752, 0.5158], ["Y", 0.7014, 0.3855, 0.5007], ["N", 0.6746, 0.1285, 0.2244], ["N", 0.9438, 0.5543, 0.7054], ["O", 0.5141, 0.8978, 0.3155], ["O", 0.4834, 0.593, 0.7716], ["O", 0.3947, 0.5407, 0.4862], ["O", 0.9944, 0.2671, 0.2452], ["N", 0.0275, 0.7379, 0.2633], ["Y", 0.712, 0.6747, 0.769], ["Ta", 0.895, 0.5786, 0.298], ["O", 0.7895, 0.3659, 0.4235], ["Y", 0.3242, 0.1398, 0.3744], ["O", 0.4429, 0.5975, 0.611], ["O", 0.9187, 0.658, 0.3678], ["N", 0.7181, 0.7656, 0.5718], ["O", 0.1214, 0.4904, 0.4501], ["O", 0.2545, 0.0184, 0.4488], ["Ta", 0.6802, 0.2886, 0.7284], ["O", 0.2453, 0.7705, 0.3726], ["H", 0.9636, 0.1265, 0.2364], ["H", 0.3357, 0.5753, 0.2189], ["H", 0.9181, 0.9983, 0.1952], ["H", 0.1747, 0.5221, 0.2041], ["H", 0.4829, 0.7624, 0.9185], ["H", 0.1562, 0.3346, 0.8355], ["H", 0.6345, 0.8205, 0.8416], ["H", 0.6156, 0.3948, 0.805]]}, "structure_after_r2scan": {"lattice_angstrom": [[11.0, 0.0, 0.0], [-5.5, 9.526, 0.0], [0.0, 0.0, 25.12]], "sites_fractional": [["Mo", 0.113, 0.6207, 0.0569], ["S", 0.7779, 0.2868, 0.9948], ["S", 0.7816, 0.2888, 0.1193], ["Mo", 0.2801, 0.9535, 0.0585], ["S", 0.9462, 0.6214, 0.9952], ["S", 0.9472, 0.62, 0.1199], ["Mo", 0.1133, 0.12, 0.0577], ["S", 0.7796, 0.7861, 0.9958], ["S", 0.7806, 0.7878, 0.1204], ["Mo", 0.2796, 0.4528, 0.0578], ["S", 0.9463, 0.1189, 0.9949], ["S", 0.9458, 0.122, 0.1186], ["Mo", 0.4461, 0.7865, 0.0578], ["S", 0.1142, 0.4541, 0.9946], ["S", 0.1099, 0.4519, 0.118], ["Mo", 0.4464, 0.2866, 0.0585], ["S", 0.114, 0.9535, 0.996], ["S", 0.1134, 0.9539, 0.1206], ["Mo", 0.6134, 0.6202, 0.0584], ["S", 0.2804, 0.2865, 0.9958], ["S", 0.2788, 0.2864, 0.1205], ["Mo", 0.7792, 0.9532, 0.0575], ["S", 0.4469, 0.6191, 0.9963], ["S", 0.4463, 0.6199, 0.1201], ["Mo", 0.6134, 0.1207, 0.0582], ["S", 0.2805, 0.7882, 0.9955], ["S", 0.2787, 0.7853, 0.1201], ["Mo", 0.7803, 0.4542, 0.0574], ["S", 0.4463, 0.1203, 0.9963], ["S", 0.4474, 0.1202, 0.1209], ["Mo", 0.9471, 0.7874, 0.0581], ["S", 0.6122, 0.4534, 0.996], ["S", 0.614, 0.4535, 0.1206], ["Mo", 0.9452, 0.2867, 0.0561], ["S", 0.6128, 0.954, 0.9958], ["S", 0.6128, 0.9533, 0.1201], ["O", 0.7513, 0.4104, 0.258], ["Y", 0.1105, 0.8112, 0.4194], ["Y", 0.9852, 0.3674, 0.3867], ["Y", 0.9178, 0.4762, 0.619], ["Y", 0.7057, 0.0215, 0.7592], ["Y", 0.7524, 0.6926, 0.3914], ["O", 0.366, 0.919, 0.2383], ["N", 0.7016, 0.2711, 0.6516], ["O", 0.9354, 0.3975, 0.5339], ["Y", 0.0057, 0.0635, 0.4128], ["O", 0.0705, 0.2454, 0.3466], ["O", 0.4896, 0.9078, 0.5682], ["O", 0.8341, 0.2657, 0.7577], ["Ta", 0.0507, 0.9833, 0.7287], ["Y", 0.2331, 0.4357, 0.6159], ["O", 0.2135, 0.4049, 0.8053], ["O", 0.4571, 0.3573, 0.6686], ["O", 0.3231, 0.7654, 0.6702], ["O", 0.121, 0.9911, 0.3544], ["Y", 0.5579, 0.4273, 0.288], ["Y", 0.387, 0.3801, 0.7464], ["O", 0.2958, 0.288, 0.4255], ["Ta", 0.0944, 0.5837, 0.5084], ["O", 0.2504, 0.7709, 0.4878], ["N", 0.2523, 0.5503, 0.2344], ["O", 0.6909, 0.7124, 0.6878], ["N", 1.0, 0.4738, 0.3043], ["Y", 0.8135, 0.9218, 0.6387], ["O", 0.0439, 0.1322, 0.4977], ["O", 0.821, 0.9093, 0.3603], ["Ta", 0.0719, 0.7203, 0.7479], ["Ta", 0.181, 0.3836, 0.2933], ["O", 0.0409, 0.9656, 0.6547], ["O", 0.536, 0.8605, 0.4557], ["O", 0.7448, 0.6393, 0.2973], ["O", 0.9629, 0.62, 0.4729], ["O", 0.8574, 0.1458, 0.4309], ["Ta", 0.3982, 0.939, 0.7135], ["Y", 0.2565, 0.1733, 0.5111], ["O", 0.3289, 0.35, 0.2828], ["N", 0.5467, 0.1173, 0.7473], ["O", 0.4972, 0.1816, 0.3039], ["Y", 0.5299, 0.7397, 0.5369], ["O", 0.7163, 0.8652, 0.813], ["O", 0.4888, 0.3235, 0.4969], ["O", 0.4764, 0.7543, 0.882], ["N", 0.5604, 0.3865, 0.375], ["O", 0.4379, 0.0373, 0.6457], ["O", 0.15, 0.6321, 0.7902], ["O", 0.0286, 0.3728, 0.6507], ["Ta", 0.5321, 0.0383, 0.2712], ["Y", 0.4733, 0.6989, 0.6917], ["Ta", 0.4778, 0.4532, 0.4425], ["O", 0.797, 0.0867, 0.5938], ["O", 0.2143, 0.5944, 0.568], ["Y", 0.2629, 0.8216, 0.594], ["O", 0.29, 0.0263, 0.5626], ["O", 0.9313, 0.849, 0.4492], ["O", 0.6826, 0.5725, 0.4681], ["N", 0.7596, 0.1961, 0.3293], ["O", 0.4604, 0.8382, 0.7619], ["Y", 0.4405, 0.9965, 0.4885], ["N", 0.6402, 0.4316, 0.7661], ["Y", 0.9584, 0.8828, 0.2957], ["Y", 0.2969, 0.141, 0.6403], ["O", 0.2113, 0.1615, 0.7351], ["Y", 0.3537, 0.6512, 0.8167], ["N", 0.9652, 0.8056, 0.7723], ["Y", 0.8741, 0.728, 0.5253], ["Y", 0.3488, 0.6634, 0.4154], ["O", 0.6282, 0.953, 0.674], ["O", 0.8943, 0.0122, 0.7295], ["Y", 0.6198, 0.5501, 0.6221], ["Y", 0.2379, 0.7234, 0.288], ["O", 0.2512, 0.5301, 0.3429], ["Ta", 0.6539, 0.2699, 0.3727], ["O", 0.9407, 0.0223, 0.2344], ["Y", 0.0624, 0.4241, 0.7329], ["O", 0.7573, 0.5112, 0.5725], ["O", 0.5196, 0.6105, 0.3927], ["O", 0.04, 0.687, 0.5715], ["N", 0.5399, 0.1146, 0.4119], ["O", 0.6425, 0.1721, 0.5393], ["Y", 0.6698, 0.9835, 0.3854], ["Ta", 0.6297, 0.0941, 0.6098], ["O", 0.2375, 0.2535, 0.5891], ["N", 0.2118, 0.9101, 0.7198], ["Ta", 0.8364, 0.2835, 0.2627], ["O", 0.2816, 0.485, 0.7033], ["Y", 0.888, 0.1817, 0.5163], ["Y", 0.7153, 0.3911, 0.4993], ["N", 0.6879, 0.1304, 0.2235], ["N", 0.9629, 0.5677, 0.7033], ["O", 0.5274, 0.8993, 0.3161], ["O", 0.4954, 0.6032, 0.7726], ["O", 0.4066, 0.5462, 0.4867], ["O", 0.0064, 0.2728, 0.2442], ["N", 0.0395, 0.7414, 0.2603], ["Y", 0.7247, 0.6826, 0.7702], ["Ta", 0.9066, 0.585, 0.2959], ["O", 0.8037, 0.3771, 0.4201], ["Y", 0.3387, 0.1471, 0.3755], ["O", 0.4561, 0.6047, 0.6114], ["O", 0.9355, 0.6785, 0.3637], ["N", 0.7304, 0.7725, 0.5725], ["O", 0.1343, 0.4976, 0.45], ["O", 0.2669, 0.0255, 0.4496], ["Ta", 0.6905, 0.2968, 0.7279], ["O", 0.2564, 0.7765, 0.372], ["H", 0.9707, 0.13, 0.2381], ["H", 0.3495, 0.5839, 0.2189], ["H", 0.8738, 0.9882, 0.2056], ["H", 0.1862, 0.5221, 0.2027], ["H", 0.4943, 0.8032, 0.9152], ["H", 0.1662, 0.3432, 0.8348], ["H", 0.6454, 0.8312, 0.8413], ["H", 0.639, 0.4045, 0.8055]]}, "definitions": "The barrier for holes is the channel's valence edge less the insulator's, and that for electrons is the insulator's conduction edge less the channel's. By our own rule, the glass's valence edge passes over one filled level for every 20 anions, which in oxides usually puts it 0.2 to 0.7 eV under the highest, and with nitrogen can put it further. Its conduction edge passes over up to as many empty levels that are spread over fewer than ten atoms.", "run_times": ["r²SCAN and HSE06 on the channel in our DFT code, 2 runs (3 to 12 atoms): 8 to 30 s each on 16 vCPUs (AMD EPYC, Intel Xeon).", "melt, quench and vibrations of the glass with PET-MAD, 6 runs (95 atoms): 1,697 to 2,143 s each on 4 vCPUs (AMD EPYC).", "r²SCAN relaxation of the glass in our DFT code, 6 runs (95 atoms): 144 to 539 s each on 16 vCPUs (AMD EPYC, Intel Xeon).", "levels of the glass in our DFT code, once with HSE06 and twice with dielectric-dependent PBE0, 6 runs (95 atoms): 181 to 455 s each on 16 vCPUs (AMD EPYC, Intel Xeon).", "melt and quench of the film with PET-MAD, 16 runs (117 atoms): 1,217 to 2,464 s each on 4 vCPUs (AMD EPYC).", "relaxation of the sheet on the film with PET-MAD and D3, 16 runs (153 atoms): 369 to 781 s each on 4 vCPUs (AMD EPYC).", "r²SCAN+rVV10 relaxation of the stack in our DFT code, 15 runs (153 atoms): 61 to 150 s each on 16 vCPUs (AMD EPYC, Intel Xeon).", "r²SCAN+rVV10 relaxation of the stack in our DFT code, with no result as it stopped with an error, 2 runs: 111 to 113 s each on 16 vCPUs (AMD EPYC)."]}